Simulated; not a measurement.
{"formula": "K2LiVO4", "space_group": "C2/m", "property": "Seebeck coefficient against doping and temperature", "of": {"carriers": "electrons"}, "method": {"name": "Boltzmann equation at a constant relaxation time, on HSE06's bands with spin–orbit coupling, as our own script fitted them to its levels and r²SCAN's", "program": "The DFT code and BoltzTraP2 26.3.1", "known_error": "In our only tests with gaps over 1 eV in r²SCAN, on three oxides and TiCoSb, whose gaps reach 2.2 eV, it fell short of all 14 measured coefficients, typically by a third."}, "notes": ["BoltzTraP2 interpolated the bands from 62 k-points that symmetry leaves distinct, and misses further points near the edges by about 2 meV.", "Each mass is that of one parabolic band with as many electrons and the same conductivity or Seebeck coefficient.", "The values without an axis are for grains of all orientations side by side. In so low a symmetry the axes are the conductivity's principal ones, which are found anew at each doping and temperature.", "While one sign of carrier conducts, the coefficient depends on how the relaxation time changes with energy, and not on its length. The second set of values has scattering in proportion to the density of states, which in doped crystals missed measurements by more, nearly always falling short, and sometimes had the wrong sign.", "Doping only moves the Fermi level in the static crystal's bands, which is crude at 10²¹ per cm³. Phonon drag and polarons are left out, and whether the crystal can be so doped or so heated isn't calculated.", "The remaining notes are on the crystal's structure and ground state.", "In a chromate or an alkali metal's vanadate, the gap in r²SCAN can be too wide, as four were by 15 to 23% in our tests."], "caution": "Some of these results are doubtful; see the notes after them.", "structure": {"cell": {"a": 8.368, "b": 7.68, "c": 7.479, "beta": 90.34}, "sites": [["K", "4g", 0, 0.2154, 0], ["K", "4i", 0.299, 0, 0.3245], ["Li", "4h", 0, 0.1765, 0.5], ["V", "4i", 0.2875, 0, 0.7444], ["O", "4i", 0.0975, 0, 0.6567], ["O", "4i", 0.279, 0, 0.9728], ["O", "8j", 0.1123, 0.3193, 0.3282]], "relaxed_in": "r²SCAN", "starting_structure": "a measured one from the Crystallography Open Database"}, "values": {"net_doping_per_cm3": [1e+18, 1e+19, 1e+20, 1e+21], "seebeck_coefficient_microvolt_per_K": {"300 K": [-754, -555, -358, -164], "600 K": [-822, -623, -425, -228], "900 K": [-855, -657, -458, -260]}, "seebeck_coefficient_with_scattering_by_density_of_states_microvolt_per_K": {"300 K": [-704, -505, -307, -111], "600 K": [-782, -584, -386, -189], "900 K": [-828, -629, -431, -234]}, "seebeck_coefficient_by_axis_microvolt_per_K": {"best conducting": {"300 K": [-750, -552, -354, -159], "600 K": [-810, -612, -414, -215], "900 K": [-843, -644, -446, -247]}, "second": {"300 K": [-741, -542, -344, -152], "600 K": [-819, -621, -423, -227], "900 K": [-859, -660, -462, -264]}, "third": {"300 K": [-795, -596, -398, -200], "600 K": [-854, -656, -457, -259], "900 K": [-878, -680, -481, -282]}}, "conductivity_over_relaxation_time_1e18_per_ohm_m_s": {"300 K": [0.0034, 0.034, 0.33, 2.9], "600 K": [0.0017, 0.017, 0.17, 1.6], "900 K": [0.0011, 0.011, 0.11, 1.1]}, "conductivity_over_relaxation_time_by_axis_1e18_per_ohm_m_s": {"best conducting": {"300 K": [0.0056, 0.056, 0.55, 4.7], "600 K": [0.0027, 0.027, 0.27, 2.4], "900 K": [0.0017, 0.017, 0.17, 1.5]}, "second": {"300 K": [0.0031, 0.031, 0.3, 2.5], "600 K": [0.0015, 0.015, 0.15, 1.3], "900 K": [0.00099, 0.0099, 0.098, 0.92]}, "third": {"300 K": [0.0015, 0.015, 0.15, 1.4], "600 K": [0.001, 0.01, 0.1, 0.98], "900 K": [0.00077, 0.0077, 0.076, 0.74]}}, "fermi_level_above_the_conduction_band_bottom_eV": {"300 K": [-0.18, -0.12, -0.06, 0.01], "600 K": [-0.41, -0.29, -0.17, -0.05], "900 K": [-0.67, -0.49, -0.31, -0.13]}, "conductivity_mass_in_electron_masses": {"300 K": [8.3, 8.3, 8.5, 9.7], "600 K": [16, 16, 16, 18], "900 K": [25, 25, 25, 26]}, "seebeck_mass_in_electron_masses": {"300 K": [7.5, 7.5, 7.5, 7.0], "600 K": [6.3, 6.3, 6.3, 6.1], "900 K": [5.5, 5.5, 5.5, 5.3]}, "highest_power_factor_over_relaxation_time_1e10_W_per_m_K2_s": {"300 K": 7.9, "600 K": 8.2, "900 K": 7.2}, "doping_at_that_power_factor_per_cm3": {"300 K": 7e+20, "600 K": 1e+21, "900 K": 1e+21}, "seebeck_coefficient_at_that_power_factor_microvolt_per_K": {"300 K": -189, "600 K": -228, "900 K": -260}, "gap_of_these_bands_eV": 5.65}, "ground_state": {"method": "r²SCAN", "program": "dft", "energy_above_hull_meV_per_atom": 0, "magnetic_order": "none"}, "notes_on_the_results": {"notes": ["The electrons are so heavy that they may hop rather than move in bands, which the calculation assumes.", "The bands are r²SCAN's, corrected by a fit to HSE06's own levels at 38 k-points. Near the edges the fit misses a point that is left out of it by about 2 meV, on average.", "The bands have a gap of 5.65 eV, against a gap of 4.40 eV in r²SCAN with spin–orbit coupling.", "Within 0.3 eV of their bottom, the conduction bands have minima at the zone-boundary point k = (1, 0, 0) (one valley), at a point near k = (0, 0.22, 0) (2 valleys, 0.11 eV higher), at a point near k = (0.72, 0, 0.19) (2 valleys, 0.14 eV higher), at Γ (one valley, 0.16 eV higher) and further off at other points. Here k is in the reciprocal axes of the conventional cell. Valleys with a barrier of under 15 meV between them count as one.", "The highest power factor is sought among the dopings of 10¹⁷ to 10²¹ per cm³ that give the coefficient the carriers' own sign, and leave the Fermi level within 0.5 eV of the gap. At 600 and 900 K it is still rising at one of those limits."]}, "run_times": {"this_property": ["r²SCAN+SOC single point with band energies, 4 runs (16 atoms, 36 k-points): from 7 s (bands at 18 k-points) to 18 s (bands at 40 k-points) on 16 vCPUs, summing to 47 s.", "Gaussian-process model of a hybrid's correction to the bands, 3 runs: 2 s each on 4 vCPUs (AMD EPYC), summing to 6 s.", "HSE06+SOC single point with band energies, 2 runs (16 atoms, 18 k-points, light settings): 79 s (bands at 18 k-points) and 2.1 min (bands at 12 k-points) on 16 vCPUs.", "BoltzTraP2, band interpolation and Boltzmann transport (16 atoms, 15 bands, 62 irreducible k-points): 7 s on 4 vCPUs (AMD EPYC).", "BoltzTraP2, band interpolation and search for valleys (16 atoms, 15 bands, 62 irreducible k-points): 3 s on 4 vCPUs (AMD EPYC).", "Together these used 69 vCPU-minutes."]}}